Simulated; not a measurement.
{"formula": "Al2TeS4", "space_group": "I4/m", "property": "band gap", "method": {"name": "HSE06, without phonons or spin–orbit coupling, but for the values that name the coupling", "program": "dft", "known_error": "In our tests on 150 semiconductors to which it gave 1 to 4 eV, HSE06 missed the measured gap by 0.3 eV on average, and was up to about 1 eV too narrow in ionic ones."}, "notes": ["HSE06's band edges were sought on its k-mesh, at points where the ground state's bands lie at or near their edges, and where its own levels pointed to a narrower gap. So a place that symmetry doesn't fix is usually taken from those bands, and is only rough.", "The change that spin–orbit coupling makes to the gap is from HSE06 made self-consistent with it.", "In our tests on 16 gaps under 4 eV, HSE06 with the coupling was 0.2 eV narrower than measured on average, and it can be 1 eV narrower in an ionic crystal.", "Coordinates of k are in the reciprocal axes of the conventional cell."], "structure": {"cell": {"a": 7.426, "c": 6.078}, "sites": [["Al", "4d", 0, 0.5, 0.25], ["Te", "2a", 0, 0, 0], ["S", "8h", 0.152, 0.3308, 0]], "relaxed_in": "r²SCAN", "starting_structure": "a calculated one from the Alexandria database"}, "values": {"band_gap_eV": 2.58, "gap_type": "indirect", "valence_top_at": "near k = (0, 0, 0.51)", "conduction_bottom_at": "near k = (0.76, 0.1, 0)", "least_direct_gap_eV": 2.93, "least_direct_gap_at": "near k = (0, 0, 0.51)", "band_gap_with_spin_orbit_eV": 2.51, "least_direct_gap_with_spin_orbit_eV": 2.81}, "ground_state": {"method": "r²SCAN", "program": "dft", "energy_above_hull_meV_per_atom": 21, "band_gap_eV": 2.0, "band_gap_with_spin_orbit_eV": 1.93, "magnetic_order": "none"}, "run_times": {"this_property": ["HSE06 single point with band energies, 2 runs (7 atoms): 10 s (3×3×3 k-mesh, bands at 3 k-points) and 13 s (63 k-points, bands at 8 k-points) on 16 vCPUs (AMD EPYC).", "HSE06+SOC single point with band energies (7 atoms, 3×3×3 k-mesh, bands at 3 k-points): 39 s on 16 vCPUs (AMD EPYC).", "Together these used 17 vCPU-minutes."]}}